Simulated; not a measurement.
{"formula": "CoGa2O4", "space_group": "Imma", "property": "each d shell's own U and V, and the gap and moments with them", "method": {"name": "linear response for U and V, starting from the crystal as relaxed in r²SCAN+U (U = 2.3 eV on Co)", "program": "dft", "settings": {"element": "Co"}, "run_in": "PBEsol+U+V", "as_run": ["The DFT code calculated U and V by linear response in PBEsol, in the ground state's magnetic order and with no atom moved, and repeated that until they were self-consistent."], "by_quantity": ["band gap, spin moment of Co: PBEsol with its own U and V"], "in_general": "U, the repulsion within a d shell, and V, that with the ligands' p shells, come from their occupations' response to shifted levels, self-consistently in PBEsol, on the ground state's structure and magnetic order. A U belongs to its functional and orbitals, here the 2+ ions'. Gaps missed measured ones by 0.7 eV on average. A 3d oxide's valence top can be falsely O p, as in LiCoO₂. The DFT code calculates the states, their responses and each U and V. Our own scripts take means, gaps and orbitals' shares from its outputs, and the middle of any V that it gives only as a range.", "caveats": ["U and V are calculated, but the orbitals on which they act were chosen here partly for giving gaps nearer to some measured ones, perhaps including this crystal's.", "The real crystal is a cubic spinel with somewhat over half its Co on octahedral sites, mixed with Ga, and the rest on tetrahedral ones. This is an ordered model with all of it on octahedral sites, in Imma, whose a and b axes lie at 45° to the cube's."]}, "notes": ["The DFT code calculated U and V by linear response in PBEsol, in the ground state's magnetic order and with no atom moved, and repeated that until they were self-consistent."], "values": {"mean_U_by_linear_response_in_eV": 7.49, "mean_V_to_the_ligands_by_linear_response_in_eV": 0.74, "band_gap_by_PBEsol+U+V_in_eV": 1.61, "largest_moment_of_an_atom_by_PBEsol+U+V_in_μB": 2.59, "d_share_of_the_valence-band_top_by_PBEsol+U+V_in_%": 18}, "structure": {"cell": {"a": 5.794, "b": 5.935, "c": 8.356}, "sites": [["Co", "4c", 0.25, 0.25, 0.25], ["Ga", "4a", 0, 0, 0], ["Ga", "4e", 0, 0.25, 0.6345], ["O", "8h", 0, 0.0043, 0.235], ["O", "8i", 0.2349, 0.25, 0.9978]], "relaxed_in": "r²SCAN+U (U = 2.3 eV on Co)", "starting_structure": "a calculated one from the Alexandria database"}, "notes_on_the_results": {"notes": ["U: Co 7.49 eV. V: Co–O 0.80 eV at 2.06 Å and 0.63 eV at 2.11 Å.", "Raising the d levels of one Co atom drives electrons out of its shell at 0.0580 per eV with the potential held, and at 0.0409 once the other electrons have responded. U is roughly the difference of those two rates' reciprocals.", "Occupations of the natural d orbitals, out of 1: Co, 7.20 electrons, majority 0.99 × 5 and minority 0.99 × 2, 0.12, 0.10, 0.03.", "Band gap: U and V give 1.61 eV, the same U alone gives 1.63 eV, and plain PBEsol gives none.", "Moments within atomic spheres, with U and V, with the same U alone and with neither, in turn: Co 2.59, 2.62 and 2.40 μB.", "Within 0.3 eV of the k-mesh's band edges, the valence band is 80% O p and 18% Co d, and the conduction band almost wholly of other orbitals than Co d and O p. Here d is counted on the 2+ ions' orbitals, and the other orbitals are all the rest, such as s bands and the other cations' empty shells. So large a U sinks the filled d levels too far: the top came out mostly O p even in oxides whose real top is a 3d shell's, such as LiCoO₂, so this can't show whether the real top is d or p."]}, "run_times": {"this_calculation": ["PBEsol+U+V self-consistent Hubbard parameters by DFPT with ground states and bands (28 atoms, 2×2×2 k-mesh, 8-point q-mesh, spin-polarised): 10 min on 32 vCPUs (AMD EPYC)."]}}